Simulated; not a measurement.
{"formula": "YNiGe3", "space_group": "Cmmm", "property": "relaxed structure and ground state", "method": {"name": "B3LYP", "program": "dft", "in_general": "The crystal is relaxed with density functional theory in a plane-wave PAW code, using B3LYP, a hybrid functional that was fitted to molecules, with a fifth of exact exchange, with spin. DFT starts from a learned potential's guess (PET-MAD or PET-OMat) where that lies near the starting structure, and from the starting structure too where the guess goes far. A few collinear magnetic orders are tried wherever a moment survives, and the relaxation keeps the starting symmetry unless such an order lowers it. All this is at 0 K, for perfectly ordered crystals, without zero-point energy, spin–orbit coupling, a Hubbard U or long-range dispersion forces. Here r²SCAN relaxes each crystal first and searches its magnetic orders. B3LYP then relaxes it again on a coarser k-mesh, and its energy is corrected to the usual mesh by the change that r²SCAN shows between the two. In HSE06, where we tested it, that leaves an error of about 2 meV per atom in an insulator, and up to 20 in a metal. Where both functionals give a crystal no moments and a gap of over 0.15 eV, and r²SCAN shows that the coarser mesh displaces its structure, that is corrected in the same way.", "caveats": ["Elemental Ni's magnetic order and energy are in doubt, since its d orbitals have several states. In our tests in HSE06, a ferromagnet of lower symmetry lay 0.05 eV per atom below the cubic one that was compared."]}, "notes": ["B3LYP began from r²SCAN's result, and ran on a coarser k-mesh. Its energy is corrected to the usual mesh by the change that r²SCAN shows between the two, which in a metal leaves it uncertain by 5 to 20 meV per atom.", "Elemental Ni's magnetic order and energy are in doubt, since its d orbitals have several states. In our tests in HSE06, a ferromagnet of lower symmetry lay 0.05 eV per atom below the cubic one that was compared."], "values": {"volume_Å3_per_atom": 18.62, "density_g_per_cm3": 6.52, "formation_energy_eV_per_atom": -0.524, "band_gap_eV": 0.0, "magnetic_order": "none"}, "structure": {"cell": {"a": 4.125, "b": 21.723, "c": 4.155}, "sites": [["Y", "4i", 0, 0.1693, 0], ["Ni", "4j", 0, 0.3907, 0.5], ["Ge", "4i", 0, 0.4424, 0], ["Ge", "4j", 0, 0.0575, 0.5], ["Ge", "4j", 0, 0.2842, 0.5]], "relaxed_in": "B3LYP", "starting_structure": "a calculated one from the Materials Project", "before_relaxation": {"space_group": "Cmmm", "cell": {"a": 4.066, "b": 21.508, "c": 4.088}, "sites": [["Y", "4i", 0, 0.1687, 0], ["Ni", "4j", 0, 0.39, 0.5], ["Ge", "4i", 0, 0.4427, 0], ["Ge", "4j", 0, 0.0573, 0.5], ["Ge", "4j", 0, 0.2839, 0.5]]}}, "notes_on_the_results": {"notes": ["Relaxed YNiGe₃: space group Cmmm, 10 atoms in the primitive cell, 18.62 Å³ per atom, 6.52 g/cm³", "Neighbours: Y has 10 Ge at 3.10 to 3.25 Å and 4 Ni at 3.20 Å. Ni has 5 Ge (1 at 2.31, 2 at 2.35 and 2 at 2.36 Å) and 4 Y at 3.20 Å. Ge1 has 2 Ni at 2.36 Å, 1 Ge at 2.50 Å and 2 Y at 3.18 Å [4 more Ge at 2.93 Å]. Ge2 has 2 Ni at 2.35 Å, 1 Ge at 2.50 Å and 2 Y at 3.20 Å [4 more Ge at 2.93 Å]. Ge3 has 1 Ni at 2.31 Å, 2 Ge at 2.54 Å and 6 Y (4 at 3.10 and 2 at 3.25 Å).", "Formation energy: −0.524 eV per atom, from hcp Y (space group P6_3/mmc, antiferromagnetic in the lowest state that our search found in B3LYP, unlike the real metal), ferromagnetic fcc Ni (space group Fm-3m) and Ge (space group Fd-3m).", "Magnetism: no moments. No lower state with moments came from a search in r²SCAN, or from a start with high spins in B3LYP.", "r²SCAN had relaxed the crystal to 17.86 Å³ per atom.", "Band gap (B3LYP): none, so it is a metal."]}, "run_times": {"this_calculation": ["r²SCAN single point, 12 runs (10 atoms): from 7 s (72 k-points) to 27 s (243 k-points, spin-polarised, light settings) on 4 vCPUs (AMD EPYC), summing to 3.0 min.", "r²SCAN single point, 4 runs (20 atoms, spin-polarised, light settings): from 14 s (135 k-points) to 20 s (144 k-points) on 16 vCPUs (AMD EPYC), summing to 66 s.", "r²SCAN relaxation (10 atoms, 243 k-points, 5 steps): 10 s on 16 vCPUs (AMD EPYC).", "B3LYP single point, 3 runs (10 atoms, 72 k-points): from 3.4 min to 4.2 min (spin-polarised) on 16 vCPUs (Intel Xeon), summing to 12 min.", "B3LYP relaxation (10 atoms, 72 k-points, 5 steps): 4.8 min on 16 vCPUs (AMD EPYC).", "Together these used 4.9 vCPU-hours."]}}